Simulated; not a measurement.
{"formula": "Sc2S", "space_group": "P6_3mc", "property": "relaxed structure and formation energy", "method": {"name": "r²SCAN", "program": "dft", "known_error": "On compounds other than oxides and halides in our tests, it missed measured formation enthalpies by 0.06 eV per atom and volumes by 1.6% on average. Its competing phases and elements may have used any of our builds. Put on one zero, their energies agreed within 0.13 meV per atom in nine of ten, but about one magnetic run in fifty ended in another state."}, "notes": ["A learned potential took the relaxation's first steps, and DFT finished it. No distortion of lower symmetry was looked for, except any that an order of spins or orbitals brings, so the crystal may be unstable against one.", "The hull is built from a list of measured and predicted phases of these elements, in the same method. Most of those were relaxed by a learned potential and then loosely by DFT, which in a few left the potential's cell as it was.", "In our tests the cohesive energies of 22 transition metals missed by 0.4 eV per atom on average, and a compound carries its elements' errors in proportion.", "The states at the Fermi level are averaged over about 0.1 eV.", "A label such as Sc1 counts that element's sites, in the structure's order.", "The formation energy is relative to hcp Sc (ferromagnetic in r²SCAN, unlike the real metal; the moments lower that metal by about 40 meV per Sc atom) and orthorhombic S₈."], "caution": "Some of these results are doubtful; see the notes after them.", "values": {"formation_energy_eV_per_atom": -1.379, "energy_above_hull_meV_per_atom": 36, "cohesive_energy_eV_per_atom": 5.05, "band_gap_eV": 0.0, "states_at_fermi_level_per_eV_per_atom": 0.65, "unenhanced_sommerfeld_coefficient_mJ_per_K2_per_mol_of_atoms": 1.53, "density_g_per_cm3": 3.26, "volume_Å3_per_atom": 20.7, "magnetic_order": "ferromagnetic", "kind_of_order_is_decided_in_this_method": false, "net_moment_μB_per_formula_unit": 0.17, "dimensions_of_bonding": 3, "is_polar": true, "nearest_neighbours_Å": {"Sc–S": 2.55}, "neighbours": {"Sc1": "3 S at 2.56 Å and 12 Sc (3 at 3.35, 6 at 3.54 and 3 at 3.69 Å)", "Sc2": "3 S at 2.55 Å and 12 Sc (3 at 3.35, 6 at 3.54 and 3 at 3.69 Å)", "S": "6 Sc (3 at 2.55 and 3 at 2.56 Å) [SSc₆ octahedron]"}, "lowest_mixture_of_other_formulas": [{"formula": "ScS", "space_group": "P6_3/mmc", "share_of_atoms": 0.667, "formation_energy_eV_per_atom": -2.123, "structure_is_by_analogy": true}, {"formula": "Sc", "share_of_atoms": 0.333}], "energy_above_that_mixture_meV_per_atom": 36}, "structure": {"cell": {"a": 3.54, "c": 11.445}, "sites": [["Sc", "2a", 0, 0, 0], ["Sc", "2b", "1/3", "2/3", 0.232], ["S", "2b", "1/3", "2/3", 0.8658]], "relaxed_in": "r²SCAN", "before_relaxation": {"source": "a calculated one from the Alexandria database", "space_group": "P6_3mc", "cell": {"a": 3.551, "c": 11.384}, "sites": [["Sc", "2a", 0, 0, 0], ["Sc", "2b", "1/3", "2/3", 0.2333], ["S", "2b", "1/3", "2/3", 0.8663]]}}, "notes_on_the_results": {"notes": ["Through its 3 S, each Sc shares edges with 3 Sc, and corners with 9 Sc (Sc–S–Sc 88 to 180°).", "Another structure of this formula, one from OQMD in space group P4/nmm, lies 16 meV per atom below the crystal. That structure has a formation energy of −1.395 eV per atom and 20.6 Å³ per atom, and is listed with 6 atoms in its primitive cell. On its own mesh of k-points, that structure's gap is zero in r²SCAN (a full calculation may find another magnetic order, and a gap that differs by about 1 eV).", "The magnetic order is undecided, since the lowest states are too close to rank with confidence. DFT often gives a metal weak moments that the real one lacks, so this one's may not be real."]}, "run_times": {"relaxation_and_ground_state": ["The learned potential PET-MAD, first guess at the structure, which DFT may not use (6 atoms): 16 s on 4 vCPUs (Intel Xeon).", "r²SCAN single point, 13 runs: from 7 s (6 atoms, 300 k-points, light settings) to 80 s (12 atoms, 150 k-points, spin-polarised, light settings) on 4 vCPUs (AMD EPYC), summing to 7.2 min.", "r²SCAN single point, 2 runs (12 atoms, spin-polarised): 35 s (200 k-points, light settings) and 35 s (588 k-points) on 16 vCPUs (AMD EPYC).", "r²SCAN relaxation (6 atoms, 484 k-points, spin-polarised, 5 steps): 19 s on 16 vCPUs (AMD EPYC).", "r²SCAN relaxation (6 atoms, 484 k-points, 4 steps): 19 s on 4 vCPUs (AMD EPYC).", "r²SCAN single point with band energies (6 atoms, 1,176 k-points, bands at 180 k-points, spin-polarised): 23 s on 16 vCPUs (AMD EPYC).", "Together these used 61 vCPU-minutes."]}}